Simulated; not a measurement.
{"formula": "InSb", "space_group": "F-43m", "property": "a dopant's or impurity's charge states, levels and formation energy", "of": {"defect": "F on Sb's site"}, "series": ["Guests on Sb's site in InSb (F-43m)", "F on Sb's site in different crystals"], "results": {"r²SCAN+rVV10": {"method": {"name": "r²SCAN+rVV10 supercell at one k-point, searched from several starting structures in PBEsol, corrected for its size, and set against HSE06's band edges, with the energies of the states that are stable or nearly so from a larger supercell of 128 atoms at four k-points", "program": "VASP 6.6.1 for the supercells and the alignment of the band edges, and our DFT code for the host's permittivities, gap in HSE06 and competing phases, with our own scripts for the search, the relaxations and the size correction", "known_error": "As it's run here, against 16 measured levels of s and p elements on a site (12 in Si or Ge), this method was 0.09 eV off on average, or 7% of the gap (34% at worst), where guessing mid-gap is 31% off. That passed our mark. It gave no value for 2 more. For impurities of all sorts it missed our pass mark in Ge, since it lacked over a fifth of the levels and it often mistook the change from one guest to another: 29 levels were 24% of the gap off on average, and mostly too high. The tests of the method as it's run here weren't blind: the calculation, and our rules for which values count, were refined after results on those cases had been seen, though nothing was fitted to them. Formation energies were checked only for 8 interstitial 3d metals in Si, and were 0.43 eV (16%) from measured ones on average, and mostly too low.", "formation_energies": "They are VASP's, all raised by 0.06 eV, which is our DFT code's difference from it on single points at a charge of 0, each with its own elements. That is because VASP's PAW files here are lighter."}, "values": {"host_band_gap_in_HSE06_eV": 0.36, "stable_charges": [2, 0], "further_charges_may_be_stable": true, "transition_levels": [{"charges": "+2/0", "above_valence_band_eV": 0.1, "below_conduction_band_eV": 0.26}], "formation_energy_with_fermi_level_at_valence_band_top_eV": {"+2": 1.62, "0": 1.82, "-1": 2.6, "-2": 2.96}, "formation_energy_with_fermi_level_in_mid_gap_eV": 1.82, "growth_for_these_energies": {"favours_the_defect": "most", "chemical_potentials_from_elements_at_0_K_eV": {"F": -3.81, "Sb": -0.41}, "in_equilibrium_with": ["elemental In", "solid InF₂ (structure from our own calculations)"]}}, "bader_charges": {"method": "Bader's partition of r²SCAN+rVV10's density in our DFT code, on VASP's structures and spins, in units of e. They are usually much smaller than formal charges.", "by_the_cell's_charge": {"+2": {"guest": -0.8, "atom_that_it_replaces": -0.53, "nearest_neighbours": [{"element": "In", "count": 2, "mean_charge": 0.84, "in_the_perfect_crystal": 0.53}]}, "0": {"guest": -0.83, "atom_that_it_replaces": -0.53, "nearest_neighbours": [{"element": "In", "count": 2, "mean_charge": 0.8, "in_the_perfect_crystal": 0.53}]}}}, "second_code": {"method": "Our DFT code repeated the stable states in r²SCAN+rVV10 as single points on VASP's structures and spins, with its own PAW files and its own energies of the elements. It then searched each for a lower electronic state, with the spin free and the atoms held. The structures, the band edges, any change in a larger supercell and any hydrogen-like estimate are taken from the first calculation, so those aren't checked.", "levels_above_valence_band": {"(+2/0)": {"VASP_eV": 0.1, "dft_eV": 0.13, "difference_as_percent_of_the_gap": 7.8}}, "formation_energy_from_the_elements_in_mid_gap": {"VASP_eV": -1.64, "dft_eV": -1.58, "difference_as_percent": 3.4}, "search_by_charge": {"+2": "It found no state more than 0.05 eV lower.", "0": "It found no state more than 0.05 eV lower."}}}, "HSE06": {"method": {"name": "HSE06 supercell at one k-point, with the atoms relaxed from where r²SCAN+rVV10 left them after a search in PBEsol, and corrected for its size, with r²SCAN+rVV10's changes of energy in a larger supercell of 128 atoms at four k-points", "program": "Our DFT code, after the semilocal runs in VASP 6.6.1, with our own scripts for the search, the relaxations and the size correction", "known_error": "As it's run here, against 18 measured levels of s and p elements on a site (13 in Si or Ge), this method was 0.08 eV off on average, or 9% of the gap (36% at worst), and mostly too high, where guessing mid-gap is 32% off. That passed our mark. For impurities of all sorts it missed our pass mark in Ge, since it lacked over a fifth of the levels and it often mistook the change from one guest to another: 30 levels were 24% of the gap off on average, and mostly too high. The tests of the method as it's run here weren't blind: the calculation, and our rules for which values count, were refined after results on those cases had been seen, though nothing was fitted to them."}, "values": {"host_band_gap_eV": 0.36, "stable_charges": [2, 0], "transition_levels": [{"charges": "+2/0", "above_valence_band_eV": 0.22, "below_conduction_band_eV": 0.14}]}}, "DD-RSH-CAM": {"method": {"name": "DD-RSH-CAM supercell at one k-point, with the atoms relaxed from where r²SCAN+rVV10 left them after a search in PBEsol, and corrected for its size, with r²SCAN+rVV10's changes of energy in a larger supercell of 128 atoms at four k-points", "program": "Our DFT code, after the semilocal runs in VASP 6.6.1, with our own scripts for the search, the relaxations and the size correction", "known_error": "As it's run here, against 16 measured levels of s and p elements on a site (13 in Si or Ge), this method was 0.10 eV off on average, or 10% of the gap (42% at worst), and mostly too high, where guessing mid-gap is 31% off. That passed our mark. It gave no value for 2 more. For impurities of all sorts it missed our pass mark in Ge, since it lacked over a fifth of the levels and it often mistook the change from one guest to another: 30 levels were 23% of the gap off on average, and mostly too high. The tests of the method as it's run here weren't blind: the calculation, and our rules for which values count, were refined after results on those cases had been seen, though nothing was fitted to them."}, "values": {"host_band_gap_eV": 0.44, "stable_charges": [2, 0], "further_charges_may_be_stable": true, "transition_levels": [{"charges": "+2/0", "above_valence_band_eV": 0.11, "below_conduction_band_eV": 0.32}]}}}, "agreement": "The functionals r²SCAN+rVV10, HSE06 and DD-RSH-CAM agree that this defect can turn positive (a donor level), and that it is stable at a charge of +2 and 0. A level counts here however deep it is, and needn't dope the crystal. Further charges may be stable in r²SCAN+rVV10 and DD-RSH-CAM. The one level that can be compared is (+2/0): r²SCAN+rVV10, HSE06 and DD-RSH-CAM put it 28%, 61% and 25% of the way up their gaps, and differ by 36% of the gap. These results aren't independent: the hybrids start from r²SCAN+rVV10's structures and spins, or from each other's, and try no other charge, and r²SCAN+rVV10 takes HSE06's band edges.", "formation_energy_from_the_elements_in_mid_gap": {"about": "The guest comes from its element at 0 K, and any atom that it replaces returns to its own, so no compound limits their chemical potentials. The Fermi level is in the middle of HSE06's gap, and each method has its own lowest charge there. The elements have r²SCAN's structures and magnetic orders in each method, but for weak moments and moves worth under 0.05 eV, and any change that r²SCAN found in a larger supercell is added in each. Unless it's noted otherwise, the r²SCAN and rev-vdW-DF2 values are VASP's, shifted by our DFT code's difference from it on single points in r²SCAN. The HSE06 value comes from the same code and supercells as its levels, with no dispersion forces. The rev-vdW-DF2 value comes from single points in VASP on r²SCAN's structures and spins, at each charge within 0.5 eV of the lowest in r²SCAN. HSE06's and rev-vdW-DF2's formation energies haven't been checked against measurements. The charge in mid-gap is 0 in r²SCAN+rVV10, +2 in HSE06, 0 in rev-vdW-DF2.", "r²SCAN+rVV10": {"program": "VASP, shifted towards our DFT code", "charge": 0, "energy_eV": -1.58}, "HSE06": {"program": "our DFT code", "charge": 2, "energy_eV": -1.36, "by_charge_with_fermi_level_at_valence_band_top_eV": {"+2": -1.72, "0": -1.28}}, "rev-vdW-DF2": {"program": "VASP, shifted towards our DFT code", "charge": 0, "energy_eV": -2.01}, "agreement": {"on_the_sign": "they agree", "spread_eV": 0.65, "spread_as_percent_of_the_mean_size": 39}}, "explaining_quantities": {"about": "These are for the first supercell, and the charges that came out stable, except those whose energy is only an estimate. Each functional relaxes from the last one's structure, and stops once it's predicted to gain under 8 meV more (16 in r²SCAN, after its first step), so distances may be a few hundredths of an Å off its own minimum, or still the last one's. One k-point can split bonds that should be equal, by as much as 6% for a soft centre in a narrow gap, and so a splitting of that size doesn't show a real distortion. A guest's move off its site may be false too. Orbitals are Kohn–Sham ones at the supercell's one k-point, which misses the band edges, and count from that functional's own valence-band top with no correction for the cell's charge, so they aren't transition levels. The nearest atoms needn't all be bonded.", "host_band_edges_on_r²SCAN+rVV10's_structure_with_the_mean_potentials_aligned": {"r²SCAN+rVV10": {"valence_band_top_eV": 0.0, "conduction_band_bottom_eV": 0.11}, "HSE06": {"valence_band_top_eV": -0.2, "conduction_band_bottom_eV": 0.16}}, "host_static_permittivity_in_HSE06_principal_values": [16.0, 16.0, 16.0], "r²SCAN+rVV10": {"moments_and_shares": "within VASP's atomic spheres", "nearest_atoms_of_the_replaced_atom_Å": {"In": [2.82, 2.82, 2.82, 2.82]}, "by_charge": {"+2": {"no_atom_moved_in_this_functional": true, "nearest_atoms_Å": {"In": [2.23, 2.24], "Sb": [3.93, 3.94]}, "guest_off_its_site_Å": 1.04, "largest_move_of_a_host_atom_Å": 0.61, "the_cell's_moment_μB": 0, "highest_filled_orbital": {"eV": -0.25, "percent_on_the_guest": 0}, "lowest_empty_orbital": {"eV": 0.69, "percent_on_the_guest": 5}}, "0": {"no_atom_moved_in_this_functional": true, "nearest_atoms_Å": {"In": [2.25, 2.26, 3.23, 3.31]}, "guest_off_its_site_Å": 1.2, "largest_move_of_a_host_atom_Å": 0.64, "the_cell's_moment_μB": 0, "highest_filled_orbital": {"eV": -0.2, "percent_on_the_guest": 0}, "lowest_empty_orbital": {"eV": 1.02, "percent_on_the_guest": 2}}}}, "HSE06": {"moments_and_shares": "Hirshfeld's and Voronoi's, in our DFT code", "nearest_atoms_of_the_replaced_atom_Å": {"In": [2.82, 2.82, 2.82, 2.82]}, "by_charge": {"+2": {"nearest_atoms_Å": {"In": [2.23, 2.24], "Sb": [3.92, 3.93]}, "guest_off_its_site_Å": 1.05, "largest_move_of_a_host_atom_Å": 0.62, "the_cell's_moment_μB": 0, "highest_filled_orbital": {"eV": -0.3, "percent_on_the_guest": 0}, "lowest_empty_orbital": {"eV": 1.08, "percent_on_the_guest": 8}}, "0": {"nearest_atoms_Å": {"In": [2.25, 2.26, 3.27, 3.34]}, "guest_off_its_site_Å": 1.21, "largest_move_of_a_host_atom_Å": 0.64, "the_cell's_moment_μB": 0, "highest_filled_orbital": {"eV": -0.25, "percent_on_the_guest": 0}, "lowest_empty_orbital": {"eV": 1.37, "percent_on_the_guest": 3}}}}, "DD-RSH-CAM": {"moments_and_shares": "Hirshfeld's and Voronoi's, in our DFT code", "nearest_atoms_of_the_replaced_atom_Å": {"In": [2.82, 2.82, 2.82, 2.82]}, "by_charge": {"+2": {"nearest_atoms_Å": {"In": [2.21, 2.23], "Sb": [3.93, 3.93]}, "guest_off_its_site_Å": 1.04, "largest_move_of_a_host_atom_Å": 0.59, "the_cell's_moment_μB": 0, "highest_filled_orbital": {"eV": -0.29, "percent_on_the_guest": 0}, "lowest_empty_orbital": {"eV": 1.01, "percent_on_the_guest": 8}}, "0": {"nearest_atoms_Å": {"In": [2.21, 2.21, 3.31, 3.36]}, "guest_off_its_site_Å": 1.27, "largest_move_of_a_host_atom_Å": 0.66, "the_cell's_moment_μB": 0, "highest_filled_orbital": {"eV": -0.23, "percent_on_the_guest": 0}, "lowest_empty_orbital": {"eV": 1.35, "percent_on_the_guest": 4}}}}}, "structure": {"host": {"relaxed_in": "r²SCAN+rVV10", "relaxed_by": "our DFT code", "cell": {"a": 6.521}, "sites": [["In", "4a", 0, 0, 0], ["Sb", "4c", 0.25, 0.25, 0.25]], "starting_structure": "a measured one from the Crystallography Open Database"}, "defect_in_r²SCAN+rVV10": {"supercell_vectors_Å": [[9.781, 0.0, -9.781], [0.0, 9.781, -9.781], [9.781, 9.781, 0.0]], "the_16_nearest_atoms_from_the_guest_by_charge_Å": {"+2": [["In", -1.5, -0.77, -1.45], ["In", 1.47, -0.77, 1.5], ["Sb", 0.09, -2.29, -3.2], ["Sb", 3.21, -2.28, -0.08], ["Sb", -0.14, -2.25, 3.25], ["Sb", -3.25, -2.26, 0.15], ["In", 1.9, 3.09, -1.9], ["In", -1.97, 3.08, 1.99], ["Sb", -3.17, 0.93, -3.12], ["Sb", 3.12, 0.94, 3.17], ["In", 1.64, -4.03, -1.63], ["In", -1.68, -4.02, 1.69], ["Sb", 3.22, 1.02, -3.22], ["Sb", -3.32, 1.04, 3.33], ["In", 1.59, -0.59, -4.88], ["In", 4.89, -0.58, -1.59]], "0": [["In", -1.55, -0.65, -1.5], ["In", 1.51, -0.64, 1.55], ["In", 1.16, 2.78, -1.15], ["In", -1.22, 2.81, 1.24], ["Sb", 0.05, -2.14, -3.27], ["Sb", 3.27, -2.14, -0.05], ["Sb", -3.31, -2.13, 0.11], ["Sb", -0.09, -2.13, 3.32], ["In", 1.64, -3.8, -1.63], ["In", -1.67, -3.81, 1.69], ["Sb", 3.05, 1.37, -3.04], ["Sb", -3.16, 1.14, -3.12], ["Sb", -3.09, 1.38, 3.11], ["Sb", 3.14, 1.14, 3.18], ["In", 1.67, -0.36, -4.78], ["In", 4.8, -0.36, -1.65]]}}}, "notes": {"on all the methods": ["Charges from +2 to −4 were calculated, in a supercell of 54 atoms whose images lie 13.8 Å apart. There, at one mean-value k-point, away from Γ, VASP relaxed 93 defect structures with PBEsol, and then, with r²SCAN+rVV10, the best at each charge that the defect held. A relaxation stops, often at its first step in the second functional, once it is predicted to gain under 4 meV more in the first or 8 meV in the second (16 after its first step), and that gain is counted. One that runs out of steps may have up to 50 meV left. The size correction (after Kumagai and Oba) uses a static permittivity of 16.0, from our DFT code's perturbation theory with HSE06. That permittivity may not be converged. Of the structures in PBEsol, 60 began from random distortions, at charges of +2, +1, 0, −1 and −2, and three of these came to no usable end. Where PBEsol left other forms near the best there, the lowest few were relaxed in r²SCAN+rVV10 too. Last, eight in PBEsol began from the best structure of a nearby charge. That stage found no clearly lower state that is counted.", "That near the valence-band top, and at so high a charge, (+2/0) may not lie in the gap at all, given the error of the correction for the cell's size.", "Only the nearest neighbours are listed, so longer bonds may be left out.", "Every value leaves out spin–orbit coupling.", "The host was relaxed with its symmetry kept. On a coarser k-mesh that both codes took, VASP's gap with the supercell's PAW files differs from our DFT code's in HSE06 by +0.021 eV (+5.8%), and in DD-RSH-CAM by +0.098 eV (+22.5%). The conduction-band bottom is set by our DFT code's gap, so depths below it from VASP's cells would change by as much against VASP's own.", "DD-RSH-CAM's share of exact exchange comes from the electronic permittivity in HSE06, since r²SCAN nearly closes the gap, and wasn't made self-consistent. Fitted to the screening in the random-phase approximation on r²SCAN's bands, its inverse range is 1.12 Å⁻¹.", "Spin–orbit coupling closes the host's gap in r²SCAN, or nearly does, and may invert its bands, so that gap's change may understate how far the edges move.", "The search can still miss a lower structure. In 91 settled defects of a random sample, twelve further random starting structures at each charge that they held lowered the least energy at some Fermi level by over 0.1 eV in 11, in r²SCAN's first supercell. The median of those falls was 0.4 eV (17% of the gap), and the largest 1.9 eV. Counting unstable charges too, 27 of 424 states fell by over 0.1 eV. This record's values include no such further random structures.", "To scale any error here, 0.1 eV is 28% of this crystal's gap in HSE06. The tests and other runs of ours that the methods' notes cite mostly used earlier builds of the programs."], "on r²SCAN+rVV10": ["Aligned by the mean electrostatic potential, HSE06's valence-band top lies 0.20 eV below r²SCAN+rVV10's, and its conduction-band bottom 0.05 eV above r²SCAN+rVV10's, whose gap is 0.11 eV with the supercell's settings. Spin–orbit coupling is left out, and may narrow that gap by up to a few tenths of an eV. Unless it is said below, a deep level stays put while those edges move, so its depth changes by that edge's shift.", "With r²SCAN+rVV10, VASP also relaxed the states that are stable or nearly so in a larger supercell, of 128 atoms whose images lie 18.4 Å apart, and corrected them likewise. That changed their energies by +0.01 eV at +2, +0.12 eV at +1 and 0.00 eV at 0. In that cell they and the perfect crystal were last relaxed with four k-points in place of one, which by itself changed their energies by up to 0.08 eV. The results include those changes, while the structures are the first cell's. Any other charge takes the change of the nearest one that was repeated. Counting from the valence-band top, the first cell alone gave (+2/0) at 0.11 eV.", "The level (+2/0) takes more than one electron at once, and there the charge +1 lies at most 0.10 eV higher (which is what a free hole adds to the charge of 0), so the size of any negative U isn't known. No negative state was found to be stable in the gap (though the crossing (0/−2) lies only 0.21 eV inside the conduction band).", "At a charge of +2, it has 2 In at 2.23 Å, where Sb had 4 In at 2.82 Å (of which 2 In are now 4.09 to 4.16 Å away), and lies 1.0 Å off the site. At a charge of 0, it has 2 In at 2.25 Å, where Sb had 4 In at 2.82 Å (of which 2 In are now 3.23 to 3.31 Å away), and lies 1.2 Å off the site.", "With the Fermi level at the valence-band top, the formation energy is 4.18 eV at a charge of −3 and 5.37 eV at −4. By these runs those charges are never stable, and in a larger cell the defect may not keep them.", "F₂ is taken as no richer than at 1000 K and 1 bar, and all else is at 0 K.", "At a charge of −1, where it isn't stable, the last carriers may be the band's own, which only so small a cell holds near the defect. The level (+2/0) lies inside r²SCAN's own valence band, and would leave the gap if it moved with that edge to HSE06's.", "The chemical potentials rest on energies at 0 K in r²SCAN+rVV10, by our DFT code, of the elements, the host and any competing phases, each relaxed within its symmetry and searched for lower magnetic states in small cells. Those phases were picked from lists of known and predicted crystals by earlier calculations and learned potentials' estimates, so one may have been missed. Unmeasured cells that seem to be only the host with a little of the guest weren't counted.", "The potentials depend on a compound of which our lists have no measured structure. If it isn't really so stable, the defect would usually cost less."], "on HSE06": ["Our DFT code then relaxed the perfect cell and seven of the defect's structures in HSE06, on the same lattice but without dispersion forces. The perfect cell's atoms hardly moved. The valence-band top is the perfect cell's highest level, moved by HSE06's step from its k-point to the true top, and the gap of 0.4 eV is HSE06's by our DFT code. Spin–orbit coupling is left out, and may narrow that gap by up to a few tenths of an eV.", "At each structure's end our DFT code searched for a lower electronic state, with the net spin free. The atoms were held in that search, so it can miss a state that is lower only once they have moved. For the states that count it found none more than 0.03 eV lower.", "With r²SCAN+rVV10, VASP also relaxed the states that are stable or nearly so in a larger supercell, of 128 atoms whose images lie 18.4 Å apart, and corrected them likewise. That changed their energies by +0.01 eV at +2, +0.12 eV at +1 and 0.00 eV at 0. In that cell they and the perfect crystal were last relaxed with four k-points in place of one, which by itself changed their energies by up to 0.08 eV. HSE06 wasn't run in that cell, and its energies at those charges are given the same changes. Any other charge takes the change of the nearest one that was repeated.", "As the Fermi level rises through the gap, the defect's charge goes from +2 to 0. (+2/0) lies 0.22 eV above the valence-band top and 0.14 eV below the conduction-band bottom. It takes more than one electron at once (negative U), and there the charge +1 lies 0.13 eV higher by a hydrogen-like estimate. No negative state was found to be stable in the gap (though the crossing (0/−1) lies only 0.27 eV inside the conduction band).", "Counting from the valence-band top, the study from r²SCAN+rVV10's energies, in the same gap, has (+2/0) at 0.10 eV.", "At a charge of +2, it has 2 In at 2.23 Å, where Sb had 4 In at 2.82 Å (of which 2 In are now 4.12 to 4.17 Å away), and lies 1.1 Å off the site. At a charge of 0, it has 2 In at 2.25 Å, where Sb had 4 In at 2.82 Å (of which 2 In are now 3.27 to 3.34 Å away), and lies 1.2 Å off the site.", "The defect's own relaxation in HSE06 gained 0.01 eV at +2, 0.01 eV at +1, 0.01 eV at 0, 0.02 eV at −1, 0.02 eV at −2, 0.02 eV at −3 and 0.04 eV at −4."], "on DD-RSH-CAM": ["Our DFT code then relaxed the perfect cell and seven of the defect's structures in DD-RSH-CAM, on the same lattice but without dispersion forces. The perfect cell's atoms hardly moved. The valence-band top is the perfect cell's highest level, moved by DD-RSH-CAM's step from its k-point to the true top, and the gap of 0.4 eV is DD-RSH-CAM's by our DFT code. Spin–orbit coupling is left out, and may narrow that gap by up to a few tenths of an eV. DD-RSH-CAM's share of exact exchange falls from 100% at short range to 7% at long range, which is the inverse of the crystal's electronic permittivity, and is half way between at 0.4 Å.", "At each structure's end our DFT code searched for a lower electronic state, with the net spin free. The atoms were held in that search, so it can miss a state that is lower only once they have moved. For the states that count it found none more than 0.03 eV lower.", "With r²SCAN+rVV10, VASP also relaxed the states that are stable or nearly so in a larger supercell, of 128 atoms whose images lie 18.4 Å apart, and corrected them likewise. That changed their energies by +0.01 eV at +2, +0.12 eV at +1 and 0.00 eV at 0. In that cell they and the perfect crystal were last relaxed with four k-points in place of one, which by itself changed their energies by up to 0.08 eV. DD-RSH-CAM wasn't run in that cell, and its energies at those charges are given the same changes. Any other charge takes the change of the nearest one that was repeated.", "As the Fermi level rises through the gap, the defect's charge goes from +2 to 0. (+2/0) lies 0.11 eV above the valence-band top and 0.32 eV below the conduction-band bottom. It takes more than one electron at once, and there the charge +1 lies at most 0.11 eV higher (which is what a free hole adds to the charge of 0), so the size of any negative U isn't known. No negative state was found to be stable in the gap (though the crossing (0/−1) lies only 0.17 eV inside the conduction band).", "Counting from the valence-band top, the study from r²SCAN+rVV10's energies, in HSE06's gap of 0.4 eV, has (+2/0) at 0.10 eV. That puts (+2/0) 0.26 eV below HSE06's conduction-band bottom.", "At a charge of +2, it has 2 In at 2.22 Å, where Sb had 4 In at 2.82 Å (of which 2 In are now 4.08 to 4.13 Å away), and lies 1.0 Å off the site. At a charge of 0, it has 2 In at 2.21 Å, where Sb had 4 In at 2.82 Å (of which 2 In are now 3.31 to 3.36 Å away), and lies 1.3 Å off the site.", "The defect's own relaxation in DD-RSH-CAM gained 0.02 eV at +2, 0.02 eV at +1, 0.03 eV at 0, 0.04 eV at −1, 0.03 eV at −2, 0.03 eV at −3 and 0.04 eV at −4."]}, "run_times": ["HSE06 single point, with a search for lower states, in our DFT code (54 atoms): 614 s on 8 vCPUs (AMD EPYC).", "HSE06 relaxation, with a search for lower states, in our DFT code, 8 runs (54 atoms): 314 to 2,110 s each on 8 vCPUs (AMD EPYC, Intel Xeon).", "HSE06 band edges of the host in our DFT code (2 atoms): 11 s on 16 vCPUs (Intel Xeon).", "DD-RSH-CAM single point, with a search for lower states, in our DFT code (54 atoms): 809 s on 8 vCPUs (AMD EPYC).", "DD-RSH-CAM relaxation, with a search for lower states, in our DFT code, 8 runs (54 atoms): 375 to 3,944 s each on 8 vCPUs (AMD EPYC, Intel Xeon).", "DD-RSH-CAM band edges of the host in our DFT code (2 atoms): 16 s on 16 vCPUs (Intel Xeon).", "HSE06 single point of a reference in our DFT code, 2 runs (2 atoms): 5 to 36 s each on 8 vCPUs (AMD EPYC).", "r²SCAN+rVV10 single point, with a search for lower states, in our DFT code, 3 runs (54 atoms): 91 to 125 s each on 8 vCPUs (AMD EPYC, Intel Xeon).", "r²SCAN+rVV10 single point of a reference in our DFT code, 2 runs (2 atoms): 4 to 14 s each on 8 vCPUs (AMD EPYC, Intel Xeon)."]}